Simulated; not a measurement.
{"title": "Diffusion of Al through TaB₂, by Ta vacancies", "series": ["Al in conducting borides, oxides and phosphides, on a metal's site", "Guests in TaB₂, on the Ta site"], "method": "Plane-wave PAW DFT in our DFT code, in a neutral periodic cell of the ideal crystal, of fixed size, at 0 K, with no zero-point energy or spin–orbit coupling. The learned potential PET-OMat-S 1.0 proposed starting structures, and gives none of the values. r²SCAN relaxed them with quicker settings: a 2×2×2 k-mesh, a smearing of 0.2 eV, coarser grids, larger cores for a host's late metals, and plane waves that fade out around 390 eV. r²SCAN's energies are single points at those structures, on a 6×6×5 mesh (interpolated from a coarser one) with that cutoff at 390 eV and a search for lower electronic and magnetic states, and are extrapolated from a smearing of 0.1 eV to none. PBEsol, RPBE and optB86b-vdW gave single points on the coarse mesh, with spin only where r²SCAN has moments and with those structures stretched to each one's own lattice, and take r²SCAN's correction for the mesh. HSE06 did likewise at r²SCAN's lattice, for r²SCAN's lowest form and highest saddle alone, though a hybrid on so coarse a mesh is unreliable in a conductor. Tantalum has 13 valence electrons.", "search": "The potential found 15 forms and tried 113 paths between them. r²SCAN then made 16 relaxations, screened the saddles that could matter by single points, and made 3 climbing-image elastic bands, from bent starts. No saddle's vibrations were calculated. The search allows one vacancy, within 5.6 Å of the guest, and at most one host atom on a wrong site, so it leaves out clusters of vacancies. This is diffusion through the perfect lattice, while in a real film grain boundaries are often much faster.", "definitions": "The migration barrier is the highest saddle of the lowest path found on which the guest can travel without end, over the defect's lowest form. The pair has to travel as a whole, so the vacancy must also get round the guest, or leave it and come back. A binding energy is positive where the two attract. The activation energies are the highest saddle over the lone guest on its site, with and without the cost of making the vacancy, and hold at low temperature while few guests are paired. But where a vacancy costs less than the binding energy, most guests on these sites are paired in equilibrium, so the one with equilibrium vacancies counts from the pair, and equals the migration barrier. Clusters aren't allowed for. A guest that prefers another sort of site has to pay that difference too. A removed host atom joins its own pure element (body-centred cubic Ta; α-rhombohedral B), so energies for different sites aren't for one equilibrium. A relaxation volume is by how much the defect would swell the crystal at a fixed shape (which the bulk modulus also assumes), and directions are on the conventional cell's three axes.", "known_errors": "Against measurements, the main method's activation energies with equilibrium vacancies, taken at a pure element's chemical potential or midway between the two and not at these records' narrower limits, were 51% off on average (2.25 eV, and at worst 101% too high, for Mo in MoSi₂) for 10 cases in TiC, ZrC, NbC, NiAl, MoSi₂, TiSi₂, CoSi₂ and TiN, and 9 were too high. That misses our mark for the values. The other functionals erred alike. The cell's size and the search's limits explain a part. The rest, which wasn't tested, is probably that real samples are off stoichiometry, and diffuse by clusters of defects or along boundaries. So diffusion in a real film may be many decades faster. The barrier wasn't checked apart from the other terms. In tests, a final mesh 1.6 times as dense moved 9 barriers by 0.01 eV on average (0.4% of their size, and 0.03 eV at most), and 21 vacancies' formation energies by 0.03 eV on average (1.4% of their size, and 0.13 eV at most). Cells of twice the size moved 14 barriers by 0.09 eV on average (3.0% of their size, and 0.39 eV at most), and 12 vacancies' formation energies by 0.07 eV on average (2.3% of their size, and 0.29 eV at most). VASP in our DFT code's place moved 7 barriers by 0.01 eV on average (0.3% of their size, and 0.02 eV at most), and 4 vacancies' formation energies by 0.01 eV on average (0.3% of their size, and 0.02 eV at most). The search can miss a lower path or form. Of 53 routes that a test searched again, twice as hard and with other potentials, 4 ended with a saddle or a resting form over 0.1 eV lower, and 2 with one that much higher, by up to 23% of the barrier. Binding energies are less sure in proportion. The denser mesh moved 7 of them by 0.03 eV on average (9% of their size, and 0.06 eV at most), and the larger cells moved 10 by 0.04 eV (10%, and 0.14 eV at most).", "host": {"name": "TaB₂", "structure": "AlB₂ type", "space_group": "P6/mmm (191)", "r²SCAN lattice constants, Å": [3.09, 3.09, 3.304], "r²SCAN bulk modulus, GPa": 315, "supercell": "192 sites, at least 12.36 Å from their images", "formation energy, eV per atom": {"r²SCAN": -0.68, "PBEsol": -0.71, "RPBE": -0.63, "optB86b-vdW": -0.66}, "r²SCAN mean Bader charges, e": {"Ta": 1.53, "B": -0.76}}, "values": {"migration barrier, eV": {"r²SCAN": 5.16, "PBEsol": 5.47, "RPBE": 4.9, "optB86b-vdW": 5.04, "HSE06": 5.3}, "vacancy's formation energy, eV": {"against pure Ta": {"r²SCAN": 0.17, "PBEsol": 0.76, "RPBE": 0.18, "optB86b-vdW": 0.42}}, "binding energy of the lowest pair, eV": {"r²SCAN": 0.02, "PBEsol": 0.02, "RPBE": 0.01, "optB86b-vdW": 0.02}, "activation energy at a fixed concentration of vacancies, eV": {"r²SCAN": 5.14, "PBEsol": 5.46, "RPBE": 4.88, "optB86b-vdW": 5.02}, "r²SCAN binding energy of a pair 5.35 Å apart, eV": 0.02, "the path's highest hop that moves the guest": {"in which": "the guest moves 2.7 Å", "its top over the lowest pair, eV": {"r²SCAN": 1.22, "PBEsol": 1.4, "RPBE": 1.19, "optB86b-vdW": 1.18}}, "directions": "That barrier is for travel within the (0 0 1) plane or any equivalent. A vacancy that goes further than 5.6 Å from the guest wasn't tried, and might open more directions at that barrier.", "migration barrier in all three dimensions (an upper bound), eV": {"r²SCAN": 7.91, "PBEsol": 8.28, "RPBE": 7.46, "optB86b-vdW": 7.8}, "agreement": "r²SCAN, PBEsol, RPBE and optB86b-vdW put the migration barrier from 4.90 to 5.47 eV, a spread of 11% of r²SCAN's value."}, "rates": {"about": "Each is log₁₀ of a rate in s⁻¹, as ν exp(−E/kT) with that functional's energy. ν is 3.8 THz, the frequency in a sine-shaped well of the limiting hop's r²SCAN height, length and mass. That leaves out the entropy and the number of equivalent hops, which can add two or more decades, and an error of 0.1 eV is 0.75 decades at 400 °C.", "one pair's passages over the highest saddle": {"100 °C": {"r²SCAN": -57.1, "PBEsol": -61.3, "RPBE": -53.6, "optB86b-vdW": -55.5}, "400 °C": {"r²SCAN": -26.1, "PBEsol": -28.4, "RPBE": -24.1, "optB86b-vdW": -25.2}, "800 °C": {"r²SCAN": -11.7, "PBEsol": -13.1, "RPBE": -10.4, "optB86b-vdW": -11.1}}}, "the lowest form, in r²SCAN": {"form": "The guest is on a site of Ta, 0.01 Å from its centre. Empty site: Ta (5.3 Å from the guest).", "guest's nearest atoms' distances, Å": {"B": [2.4, 2.4, 2.4, 2.4, 2.4, 2.4, 2.4, 2.4, 2.4, 2.41, 2.41, 2.41], "Ta": [3.09, 3.09, 3.09, 3.09, 3.1, 3.1]}, "guest's Bader charge, e": 2.45, "guest's Bader volume, Å³": 3.9, "guest's moment, μB": 0.0, "relaxation volume, Å³": -6.4, "atoms around the guest (x y z from it, Å)": "B -1.52 -0.87 1.64; B -1.52 -0.87 -1.64; B 1.52 -0.87 1.64; B 1.52 -0.87 -1.64; B 0.00 -1.76 -1.63; B 0.00 -1.76 1.63; B -1.52 0.89 -1.63; B -1.52 0.89 1.63; B 1.52 0.89 1.63; B 1.52 0.89 -1.63; B 0.00 1.77 -1.63; B 0.00 1.77 1.63; Ta -1.54 -2.68 0.00; Ta 1.54 -2.68 0.00; Ta -3.09 0.01 0.00; Ta 3.09 0.01 0.00; Ta -1.55 2.69 0.00; Ta 1.55 2.69 0.00; Ta 0.00 0.00 3.34; Ta 0.00 0.00 -3.34"}, "the highest saddle, in r²SCAN": {"on a hop in which": "an atom of Ta moves 3.06 Å", "that atom's nearest atoms' distances, Å": {"B": [2.08, 2.08, 2.29, 2.29, 2.47, 2.47, 2.47, 2.47], "Al": [2.47]}, "guest's nearest atoms' distances, Å": {"B": [2.2, 2.2, 2.31, 2.31, 2.32, 2.32, 2.53, 2.53, 2.54, 2.54], "Ta": [2.47, 2.81, 2.81]}, "guest's Bader charge, e": 2.27, "guest's Bader volume, Å³": 4.1, "guest's moment, μB": 0.0, "relaxation volume, Å³": 2.2, "atoms around the guest (x y z from it, Å)": "B -1.22 0.71 1.69; B -1.22 0.71 -1.69; B -1.19 -1.06 1.67; B -1.19 -1.06 -1.67; B 0.33 1.57 1.67; B 0.33 1.57 -1.67; Ta 2.15 -1.22 0.00; B 0.40 -1.91 1.61; B 0.40 -1.91 -1.61; B 1.86 0.62 1.62; B 1.86 0.62 -1.62; Ta -1.25 2.52 0.00; Ta -2.81 -0.18 0.00; B 1.87 -1.07 2.05; B 1.87 -1.07 -2.05; Ta -1.16 -2.84 0.00; Ta 1.88 2.43 0.00; Ta 0.30 -0.17 3.43; Ta 0.30 -0.17 -3.43"}, "path": {"about": "Energies here are r²SCAN's with the quicker settings, over form A, which is the lowest with the final ones. These hops can be repeated without end, and each round advances the guest by 1.55 Å along [1 0 0] on average.", "forms": {"A": {"energy, eV": 0.0, "form": "The guest is on a site of Ta, 0.01 Å from its centre. Empty site: Ta (5.3 Å from the guest)."}, "B": {"energy, eV": 0.0, "form": "The guest is on a site of Ta, 0.2 Å from its centre. Empty site: Ta (2.9 Å from the guest)."}}, "hops": [{"from": "B", "to": "B", "in which": "an atom of Ta moves 3.06 Å", "top, eV": 5.07}, {"from": "B", "to": "B", "in which": "the guest moves 2.7 Å", "top, eV": 1.22}]}, "notes_on_the_results": {"doubts": ["In r²SCAN this ideal crystal would gain by forming vacancies at any chemical potentials, so a real one probably differs from it, and nothing is given for an equilibrium."]}, "run_times": ["r²SCAN relaxation of the perfect supercell, in our DFT code (192 atoms): 106 s on 16 vCPUs (AMD EPYC).", "r²SCAN single points at the full cutoff, on the fine mesh with a search for lower electronic states, and on the coarse mesh, in our DFT code, 8 runs (191 to 192 atoms): 726 to 1,843 s each on 16 vCPUs (AMD EPYC, Intel Xeon).", "single points in PBEsol, RPBE, optB86b-vdW, in our DFT code, 4 runs (191 to 192 atoms): 202 to 1,383 s each on 8 vCPUs (AMD EPYC).", "relaxations of a reference crystal or molecule in each functional, in our DFT code, 8 runs (1 to 36 atoms): 5 to 49 s each on 8 vCPUs (AMD EPYC, Intel Xeon).", "a search for forms and paths with the learned potential PET-OMat-S 1.0, which only proposes structures (191 atoms): 2,839 s on 8 vCPUs (AMD EPYC).", "a stretch of the search for the lowest path, which is many r²SCAN relaxations and elastic bands, in our DFT code, 2 runs (191 atoms): 1,029 to 2,987 s each on 16 vCPUs (AMD EPYC).", "single points in HSE06, in our DFT code (191 atoms): 50 s on one H200.", "a search for single sites' forms with the learned potential PET-OMat-S 1.0, which only proposes structures, 2 runs (191 to 192 atoms): 75 to 785 s each on 4 vCPUs (AMD EPYC, Intel Xeon).", "r²SCAN relaxations of one site, in our DFT code, 2 runs (191 to 192 atoms): 107 to 120 s each on 8 vCPUs (AMD EPYC)."]}